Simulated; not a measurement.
{"formula": "BaCaV2O7", "space_group": "Pnma", "property": "large polarons", "method": {"name": "r²SCAN, by Fröhlich's model and Feynman's solution of it, from the band masses, the Born charges and the vibrations at Γ", "program": "dft", "known_error": "In our tests on six simple semiconductors and halides, the electrons' coupling lay within 20% of the value that follows from measurements in five (listed by Devreese, arXiv:cond-mat/0004497) and was half of it in CuCl (whose measured phonon we took from memory), and holes, edges of d or f bands and compounds of Pb, Bi or Po weren't tested."}, "notes": ["Masses are in electron masses, at the polar phonons' energy from each band edge, and α is the Fröhlich coupling. The model leaves out short-range forces, which can trap a carrier whatever its α.", "Here k is in the reciprocal vectors of the cell that is given.", "The remaining notes are on the crystal's structure and ground state.", "In our tests on thirteen oxides of pentavalent V, the gap in r²SCAN was from 13% narrower than the measured one to 30% wider, and more often wider."], "structure": {"cell": {"a": 15.481, "b": 5.786, "c": 7.418}, "sites": [["Ba", "4c", 0.2131, 0.25, 0.1376], ["Ca", "4c", 0.4463, 0.25, 0.3854], ["V", "4c", 0.1436, 0.25, 0.6615], ["V", "4c", 0.441, 0.25, 0.8051], ["O", "4c", 0.0369, 0.25, 0.559], ["O", "4c", 0.2237, 0.25, 0.5135], ["O", "4c", 0.3522, 0.25, 0.9261], ["O", "8d", 0.0587, 0.5197, 0.1596], ["O", "8d", 0.1545, 0.0164, 0.7969]], "relaxed_in": "r²SCAN", "starting_structure": "a calculated one from the Materials Project"}, "values": {"electron_frohlich_coupling": null, "electron_polaron_binding_meV": null, "electron_polaron_mass_m_e": null, "hole_frohlich_coupling": 9.07, "hole_polaron_binding_meV": null, "hole_polaron_mass_m_e": null, "mean_longitudinal_polar_phonon_meV": 36}, "ground_state": {"method": "r²SCAN", "program": "dft", "energy_above_hull_meV_per_atom": 0, "magnetic_order": "none"}, "notes_on_the_results": {"notes": ["ε∞ is 3.44 and ε₀ is 12.7, and 1/ε∞ − 1/ε₀, as a mean over directions, is 0.209. The longitudinal polar modes that screen most lie between 9 and 121 meV. One mean stands for them only roughly.", "Electrons, at the zone-boundary point k = (0, 0, 0.5): by our interpolation, one of their bands is flat, or curves the other way, in some direction, so no mass is given, and the model isn't applied.", "Holes, at a point near k = (0, 0, 0.33): the conductivity mass is 3.8, and α uses ⟨√m⟩² = 4.3. Summed over the polar modes, α is 9.07, and with a mean phonon of 37 meV the length √(ħ/2mω) is 4.9 Å. The polaron is bound by 434 meV, and its mass is 430. With the band's anisotropy, the coupling adds to the polaron's mass, to first order, as α = 12.63 would in a round band. By direction and band, the masses run from about 1.9 to 22 or more, so one mass stands for them only roughly. The polaron's binding and mass count as no value, since so strongly coupled a carrier may well trap itself and hop, which a large polaron's model doesn't describe.", "Each band within 0.12 eV of an edge is calculated out to 0.4 Å⁻¹ from it, and interpolated smoothly between the calculated directions. The conductivity mass is from the carriers' mean squared speed in those bands, by Boltzmann's weights. Their kT is set to two fifths of the phonons' energy, so that a parabolic band's current would be carried at that energy.", "For the coupling and the range of masses, a band is taken as a parabola in each direction, which understates α and the polaron's mass where it flattens further out. Where it doesn't reach the phonons' energy, the parabola is fitted where it comes nearest to that, and is rough. In the coupling, a split-off band counts by its Boltzmann factor at 300 K, or is left out if it's over 0.04 eV away and flat in some direction. A polaron's mass is the conductivity mass times the factor that Feynman's whole solution gives for the ellipsoid that best fits its band."]}, "run_times": {"this_property": ["r²SCAN DFPT Γ-point phonons, permittivity and Born charges with their ground state (44 atoms, 18 k-points, further k-points of its own for the field's response): 2.6 min on 16 vCPUs (AMD EPYC).", "r²SCAN single point with band energies, 3 runs (44 atoms, 18 k-points): from 12 s (bands at 7 k-points) to 88 s (bands at 105 k-points) on 16 vCPUs (AMD EPYC), summing to 2.3 min.", "r²SCAN single point with band energies (44 atoms, 18 k-points, bands at 169 k-points): 3.5 min on 16 vCPUs (Intel Xeon).", "Together these used 2.2 vCPU-hours."]}}